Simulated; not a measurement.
{"title": "A matched pair for the selective deposition of Mo: MoCl₅, with SiMe₃(NMe₂) as the inhibitor, on H-terminated Ge and on SiO₂", "precursor": "MoCl₅ [molybdenum pentachloride]", "inhibitor": "SiMe₃(NMe₂) [(dimethylamino)trimethylsilane]", "co-reactant": "H₂ [hydrogen]", "series": ["Selective deposition: MoCl₅ [molybdenum pentachloride], after SiMe₃(NMe₂) [(dimethylamino)trimethylsilane], on two surfaces. The first is each member in turn, and the second is amorphous SiO₂ with 4.1 OH per nm²"], "method": "Plane-wave PAW DFT, on periodic slabs. Learned potentials quenched any glass and proposed the poses and paths, and r²SCAN+rVV10 refined the lowest, so it gives the structures, bond lengths and charges. The other functionals' energies are single points on those structures, with hybrids only where the slab has a gap. A lower pose or path may exist, and only a few sorts of first reaction were searched. On a layer those were up to three sorts at what is left of the surface, and one attack on the inhibitor.", "known_errors": "Such calculations failed our test of whether they predict a measured selectivity. A kinetic rule, which we fixed beforehand, turned their energies into a call of growth on one surface, on the other, or with no selectivity. It was right for 22 of 50 published cases (44%), where always saying “no selectivity” is right for 25. Of the 25 selective cases it got 6 and had 3 backwards, and it called 9 of the other 25 selective. Where all the functionals agreed it was right for 19 of 38. On 24 further cases it got 11, as does that same guess. This tests the slabs, the energies and that rule together, and says nothing of any one energy's accuracy. The simpler comparisons of rates that are given here weren't tested themselves, and neither they nor the methods' agreement should be read as a forecast of whether or where a film grows. Each surface is one small, ideal patch, which is taken to stay as it is. A rate is that of the most reactive site that was found, however scarce, so a face with few such sites can seem as reactive as one with many. Steps, grain boundaries, dirt, later reactions, the precursor's decomposition in the gas and the growth of nuclei are left out, so a ratio of first steps' rates isn't a film's selectivity. This method's transition states missed our check against measurements: r²SCAN+rVV10 put 18 of 19, mostly of small molecules on silicon and metals, lower against the gas than experiments do, and was off by 0.38 eV on average (76% of their mean size, or 3.7 decades in a rate at 250 °C), and rev-vdW-DF2 by 0.30 eV (59%). A second check judged r²SCAN+rVV10's mean errors by pass marks that we fixed beforehand. Its measurements are mostly of small molecules, and its desorptions mostly of weakly bound ones, near 200 K. The 55 free-energy barriers to desorption from metals were 22% off, mostly too high, which passes, but is no better than guessing one value for all (rev-vdW-DF2 was 30% off, mostly too low, and misses). Without Au and Ag r²SCAN+rVV10's error is 32%, which would miss. The 31 on bare oxides and graphite were 18% off, which passes (rev-vdW-DF2 was 29% off, and misses). The 20 prefactors of desorption were 1.5 decades off, mostly too high, which only just passes, but is no better than guessing one value for all. The 16 free-energy barriers to a first reaction on metals were 26% off, mostly too low, which misses (rev-vdW-DF2 was 26% off, mostly too low, and misses). The 14 free-energy barriers to a layer's decomposition on metals were 51% off, mostly too high, which misses, and is no better than guessing one value for all (rev-vdW-DF2 was 50% off, and misses). The worst was four times too high, in a perfect layer that left its fragments no free site, and 3 more layers gave no value. The 10 chances that a precursor reacts at a collision were 4.2 decades off, too high in 8, which misses, and is no better than guessing one value for all (rev-vdW-DF2 was 4.0 decades off, too high in 8, and misses). About half of those references are our estimates from the dose that saturates a face, whereas the calculation is for its best site. The 12 chances that H₂ or CH₄ reacts at a collision with a metal were 1.6 decades off, too high in 12, which passes (rev-vdW-DF2 was 1.0 decades off, too high in 10, and passes). The 43 full layers' densities were 27% off, which misses. On metals the outcome was right for 42 of 43 molecules that react on heating, and 18 of 27 that leave whole, which misses. Another 5 of its slowest cases hadn't ended. No rate was checked for a precursor of Mo, Ru or Hf, on a native oxide, or for any precursor on a layer. Our H-terminated Ge(100) is taken to keep all its H, but a dimer's loss of H₂ costs only 1.3 eV on average in r²SCAN+rVV10. So a hot face has some bare dimers, whose reactions are left out, and can outweigh those that are given. The SiO₂ slab isn't in its lowest form. The values here count from the slab as it was prepared, unless they say otherwise.", "definitions": "Energies are electronic ones, in eV, with no zero-point term. A binding energy, a top and a reaction energy count from the surface and the molecule apart, and are negative where they lie lower. A reaction's top is its highest saddle, or what stands in for one, and its products may lie higher still. Its barrier is that top above the whole molecule's bound state, as it's given. No barrier was searched between that state and the gas or a path's start, so the desorption barrier is taken as the binding's size. A reaction's values are those of the site where its path was followed, and its product may lie lower at another. A table of the fastest reaction's rates takes each method's own fastest at each temperature. But on a layer each reaction's way in from the gas was followed too, and gives the top where it's the harder step. A layer's loss counts from the intact layer, with any co-reactant apart. It's that of one of the better-held molecules, so a weaker one may go sooner, and the last ones later. A method that has no value for it is given r²SCAN+rVV10's in the fates. Those and the uptakes are a freshly dosed layer's, before any co-reactant. A star marks what is bound to the surface, and ·H a molecule or ligand that has taken up a hydrogen.", "rates": {"about": "Rates are by transition-state theory, from each named method's energies on r²SCAN+rVV10's structures, with a value for each temperature. The spread is the range of the methods' logarithms. rev-vdW-DF2 and optB88-vdW are close kin, so their agreement shows little. Gases are ideal, with their translation, rigid rotation, symmetry number and spin. Calculated vibrations are r²SCAN+rVV10's harmonic ones, of the whole molecule and of the surface's light atoms that it engages. A small imaginary one counts as real, and any under 50 cm⁻¹ is raised to that. Vibrations from the clean face are r²SCAN+rVV10's harmonic ones for the same sort of state without the inhibitor, so they leave out any entropy that crowding takes. Estimated vibrations come from a rule of ours, which turns a gas's rigid motions into soft vibrations and is fitted to calculated ones, so their prefactors are only typical ones. On 919 calculated states, most of them outside that fit, it misses the free energy's thermal part by 12% on average (about 13-fold in a rate at 280 °C), and by far more with bulky ligands, so it's shifted to match a like calculated state where there is one. Every site is taken to cover 0.2 nm², to match the calculated one, to ignore its neighbours and to trap each molecule that strikes it while it's empty. Desorption follows from that by detailed balance. “At once” marks a constant over kT/h, about 10¹³ s⁻¹, where this theory fails and no spread is given. A reaction's rate is how fast an unreacted site is converted for good, if that were its only reaction. A product can fall back until its by-product leaves, or until a further step uses it up, which is assumed to take a second. Only the time that a site spends unreacted is counted, so a rate can exceed that step's. A layer's group that leaves as a molecule counts as lost only once it's in the gas. The rate includes the wait for a molecule, so it can't exceed the collisions, and methods that all reach that limit may still differ on the barrier. Tunnelling, other conformers and a weakly bound molecule's free gliding are left out, so the spread isn't the whole error. These are single steps on an ideal face, and not rates of growth.", "celsius": [250, 400, 550], "pressures_Pa": {"precursor": 10, "inhibitor": 100, "co-reactant": 100}}, "surfaces": {"H-terminated Ge": {"is": "Ge(100)-(2×1), with one H on each dimer atom", "slab's_band_edges_from_the_vacuum_eV": {"r²SCAN+rVV10": {"highest_filled": -4.93, "lowest_empty": -3.54}, "HSE06-D3(BJ)": {"highest_filled": -5.11, "lowest_empty": -3.32}}}, "SiO₂": {"is": "amorphous SiO₂ with 4.1 OH per nm²", "note": "This is one patch of 1.5 nm² of one glass, whose sites differ from each other and from other patches'. It has strained small rings, and hollows about 5 Å deep.", "slab's_band_edges_from_the_vacuum_eV": {"r²SCAN+rVV10": {"highest_filled": -8.15, "lowest_empty": -1.93}, "HSE06-D3(BJ)": {"highest_filled": -9.09, "lowest_empty": -1.75}}}}, "precursor_on_the_clean_surfaces": {"H-terminated Ge": {"cell": "1.28 nm², 80 atoms before the gas, 2×2 k-points and 510 eV", "doubts": ["Some of these results are doubtful; see the notes after them."], "whole_molecule": {"held_by": "1 bond between its Mo and the face's H", "shortest_distances_Å": {"its Mo to the face's H": 1.97}, "its_most_stretched_bond": "Mo–Cl, by 8%", "binding_energy_eV": {"r²SCAN+rVV10": -0.92, "rev-vdW-DF2": -0.86, "optB88-vdW": -1.07, "HSE06-D3(BJ)": -1.07, "spread": "0.21 eV (23%)"}, "vibrations": "calculated", "desorption": {"log10_prefactor_per_second_at_400_C": 16.6, "log10_rate_constant_per_second": {"r²SCAN+rVV10": [9.1, 10.8, 11.9], "rev-vdW-DF2": [9.6, 11.2, 12.2], "optB88-vdW": [7.6, 9.7, 10.9], "HSE06-D3(BJ)": [7.6, 9.6, 10.9], "spread": [2.0, 1.6, 1.3]}}}, "fastest_reaction_by_r²SCAN+rVV10_at_400_C": {"equation": "Ge–H* + MoCl₅ → Ge–MoCl₄* + HCl", "sort": "exchange of its Cl with the face's Ge–H", "lengths_at_its_top_Å": {"Ge–H, parting": 1.92, "H–Cl, forming": 1.56, "Mo–Ge, forming": 2.79}, "barrier_eV": {"r²SCAN+rVV10": 0.57, "rev-vdW-DF2": 0.53, "optB88-vdW": 0.57, "HSE06-D3(BJ)": 0.46, "spread": "0.11 eV (19%)"}, "top_eV": {"r²SCAN+rVV10": -0.35, "rev-vdW-DF2": -0.33, "optB88-vdW": -0.5, "HSE06-D3(BJ)": -0.62, "spread": "0.29 eV (83%)"}, "reaction_energy_with_the_by_product_in_the_gas_eV": {"r²SCAN+rVV10": -0.55, "rev-vdW-DF2": -0.51, "optB88-vdW": -0.64, "HSE06-D3(BJ)": -0.98, "spread": "0.47 eV (85%)"}, "desorption_barrier_of_the_by_product_eV": {"r²SCAN+rVV10": 0.25, "rev-vdW-DF2": 0.2, "optB88-vdW": 0.25, "HSE06-D3(BJ)": 0.31, "spread": "0.11 eV (44%)"}, "vibrations": "calculated", "log10_prefactor_per_second_at_400_C": 13.3}, "log10_rate_of_the_fastest_reaction_per_site_per_second": {"r²SCAN+rVV10": [3.3, 2.7, 2.3], "rev-vdW-DF2": [3.1, 2.5, 2.2], "optB88-vdW": [4.1, 3.6, 3.2], "HSE06-D3(BJ)": [4.1, 4.0, 3.7], "spread": [1.0, 1.5, 1.5]}, "other_reactions": [{"equation": "Ge–H* + MoCl₅ → Ge–Cl* + MoHCl₄", "r²SCAN+rVV10": {"top_eV": -0.25, "reaction_energy_with_the_by_product_in_the_gas_eV": -0.03}, "notes_on_the_results": {"doubts": ["A path with a saddle 0.51 eV lower was passed over, for its poorer product or its other stages."]}}, {"equation": "MoCl₅ → MoCl₄* + Cl*", "doubts": ["Some of these results are doubtful; see the notes after them."], "r²SCAN+rVV10": {"top_eV": 0.14, "reaction_energy_eV": -0.92}, "notes_on_the_results": {"doubts": ["At 400 °C its product mostly falls back.", "A path with a saddle 0.30 eV lower was passed over, for its poorer product or its other stages.", "Its reaction energy is that of a lower form of the product, to which no way was calculated."]}}], "notes_on_the_results": {"doubts": ["In r²SCAN+rVV10 both the bound molecule and the face have gained spin, so an electron has probably moved between them, and the binding includes that.", "D3's coefficients for Mo switch near these structures, by a step of about 0.09 eV for each such atom, so HSE06-D3(BJ)'s values are less sure."]}}, "SiO₂": {"cell": "1.45 nm², 101 atoms before the gas, 1×1 k-points and 540 eV", "whole_molecule": {"held_by": "1 bond between its Mo and the face's O and 1 hydrogen bond between its Cl and the face's H", "shortest_distances_Å": {"its Mo to the face's O": 2.28, "its Cl to the face's H": 2.11}, "bader_charge_of_the_bound_molecule_e": -0.04, "binding_energy_eV": {"r²SCAN+rVV10": -1.08, "rev-vdW-DF2": -0.9, "optB88-vdW": -1.18, "HSE06-D3(BJ)": -1.15, "spread": "0.28 eV (26%)"}, "vibrations": "calculated", "desorption": {"log10_prefactor_per_second_at_400_C": 17.6, "log10_rate_constant_per_second": {"r²SCAN+rVV10": [8.3, 10.4, 11.7], "rev-vdW-DF2": [10.0, 11.7, 12.8], "optB88-vdW": [7.4, 9.7, 11.1], "HSE06-D3(BJ)": [7.6, 9.9, 11.3], "spread": [2.6, 2.0, 1.7]}}}, "fastest_reaction_by_r²SCAN+rVV10_at_400_C": {"equation": "O–H* + MoCl₅ → O–MoCl₄* + HCl", "doubts": ["Some of these results are doubtful; see the notes after them."], "sort": "exchange of its Cl with the face's O–H", "lengths_at_its_top_Å": {"O–H, parting": 1.83, "H–Cl, forming": 1.31, "Mo–O, forming": 1.96}, "barrier_eV": {"r²SCAN+rVV10": 0.66, "rev-vdW-DF2": 0.6, "optB88-vdW": 0.56, "HSE06-D3(BJ)": 0.64, "spread": "0.10 eV (15%)"}, "top_eV": {"r²SCAN+rVV10": -0.41, "rev-vdW-DF2": -0.31, "optB88-vdW": -0.62, "HSE06-D3(BJ)": -0.51, "spread": "0.31 eV (76%)"}, "reaction_energy_with_the_by_product_in_the_gas_eV": {"r²SCAN+rVV10": -0.2, "rev-vdW-DF2": -0.15, "optB88-vdW": -0.4, "HSE06-D3(BJ)": -0.35, "spread": "0.25 eV (125%)"}, "the_same_with_the_product_settled_to_a_lower_form_which_the_rates_do_not_use_eV": {"r²SCAN+rVV10": -0.67, "rev-vdW-DF2": -0.5, "optB88-vdW": -0.65, "HSE06-D3(BJ)": -0.72, "spread": "0.22 eV (33%)"}, "desorption_barrier_of_the_by_product_eV": {"r²SCAN+rVV10": 0.34, "rev-vdW-DF2": 0.31, "optB88-vdW": 0.4, "HSE06-D3(BJ)": 0.37, "spread": "0.09 eV (26%)"}, "vibrations": "calculated", "log10_prefactor_per_second_at_400_C": 13.3, "notes_on_the_results": {"doubts": ["Another proposed path, which might be lower, came to nothing in DFT."]}}, "log10_rate_of_the_fastest_reaction_per_site_per_second": {"r²SCAN+rVV10": [3.1, 2.3, 1.8], "rev-vdW-DF2": [2.2, 1.6, 1.2], "optB88-vdW": [4.1, 3.7, 3.1], "HSE06-D3(BJ)": [3.8, 3.0, 2.4], "spread": [1.9, 2.1, 1.9]}, "other_reactions": [{"equation": "MoCl₅ → MoCl₄* + Cl*", "no_result": "DFT followed it, but its top, its product or its rate was unsound, so its values are left out. As calculated it wasn't clearly faster than those that are given, though it might be."}]}}, "inhibitor_on_the_clean_surfaces": {"H-terminated Ge": {"cell": "1.28 nm², 80 atoms before the gas, 2×2 k-points and 510 eV", "whole_molecule": {"held_by": "no bond or hydrogen bond, going by distances", "shortest_distances_Å": {"its N to the face's H": 2.22}, "binding_energy_eV": {"r²SCAN+rVV10": -0.46, "rev-vdW-DF2": -0.44, "optB88-vdW": -0.61, "HSE06-D3(BJ)": -0.59, "ωB97M-V": -0.52, "spread": "0.17 eV (37%)"}, "vibrations": "calculated", "desorption": {"log10_rate_constant_per_second": {"r²SCAN+rVV10": ["at once", "at once", "at once"], "rev-vdW-DF2": ["at once", "at once", "at once"], "optB88-vdW": [12.0, 13.0, "at once"], "HSE06-D3(BJ)": [12.2, "at once", "at once"], "ωB97M-V": [12.8, "at once", "at once"]}}}, "fastest_reaction_by_r²SCAN+rVV10_at_400_C": {"equation": "Ge–H* + SiMe₃(NMe₂) → Ge–SiMe₃* + HNMe₂", "sort": "exchange of its NMe₂ with the face's Ge–H", "lengths_at_its_top_Å": {"Ge–H, parting": 2.45, "H–N, forming": 1.02, "Si–Ge, forming": 2.81}, "barrier_eV": {"r²SCAN+rVV10": 0.83, "rev-vdW-DF2": 0.73, "optB88-vdW": 0.76, "HSE06-D3(BJ)": 0.79, "ωB97M-V": 0.94, "spread": "0.21 eV (25%)"}, "top_eV": {"r²SCAN+rVV10": 0.37, "rev-vdW-DF2": 0.29, "optB88-vdW": 0.15, "HSE06-D3(BJ)": 0.19, "ωB97M-V": 0.42, "spread": "0.27 eV (73%)"}, "reaction_energy_with_the_by_product_in_the_gas_eV": {"r²SCAN+rVV10": -0.09, "rev-vdW-DF2": -0.13, "optB88-vdW": -0.19, "HSE06-D3(BJ)": -0.34, "ωB97M-V": -0.1, "spread": "0.25 eV"}, "desorption_barrier_of_the_by_product_eV": {"r²SCAN+rVV10": 0.31, "rev-vdW-DF2": 0.29, "optB88-vdW": 0.39, "HSE06-D3(BJ)": 0.35, "ωB97M-V": 0.35, "spread": "0.10 eV (32%)"}, "vibrations": "calculated", "log10_prefactor_per_second_at_400_C": 10.9}, "log10_rate_of_the_fastest_reaction_per_site_per_second": {"r²SCAN+rVV10": [-6.6, -5.3, -4.4], "rev-vdW-DF2": [-5.9, -4.7, -4.0], "optB88-vdW": [-4.5, -3.7, -3.1], "HSE06-D3(BJ)": [-4.9, -4.0, -3.4], "ωB97M-V": [-7.1, -5.7, -4.8], "spread": [2.6, 2.0, 1.7]}, "other_reactions": [{"equation": "Ge–H* + SiMe₃(NMe₂) → Ge–NMe₂* + SiHMe₃", "r²SCAN+rVV10": {"top_eV": 1.07, "reaction_energy_with_the_by_product_in_the_gas_eV": 0.35}}]}, "SiO₂": {"cell": "1.45 nm², 101 atoms before the gas, 1×1 k-points and 540 eV", "whole_molecule": {"held_by": "1 hydrogen bond between its N and the face's H", "shortest_distances_Å": {"its N to the face's H": 1.61}, "its_most_stretched_bond": "Si–N, by 3%", "bader_charge_of_the_bound_molecule_e": 0.12, "binding_energy_eV": {"r²SCAN+rVV10": -1.08, "rev-vdW-DF2": -1.06, "optB88-vdW": -1.3, "HSE06-D3(BJ)": -1.18, "ωB97M-V": -1.06, "spread": "0.24 eV (22%)"}, "vibrations": "calculated", "desorption": {"log10_prefactor_per_second_at_400_C": 18.2, "log10_rate_constant_per_second": {"r²SCAN+rVV10": [8.8, 10.9, 12.2], "rev-vdW-DF2": [9.0, 11.1, 12.4], "optB88-vdW": [6.7, 9.3, 10.9], "HSE06-D3(BJ)": [7.9, 10.2, 11.7], "ωB97M-V": [9.1, 11.1, 12.4], "spread": [2.4, 1.8, 1.5]}}}, "fastest_reaction_by_r²SCAN+rVV10_at_400_C": {"equation": "O–H* + SiMe₃(NMe₂) → O–SiMe₃* + HNMe₂", "doubts": ["Some of these results are doubtful; see the notes after them."], "sort": "exchange of its NMe₂ with the face's O–H", "lengths_at_its_top_Å": {"O–H, parting": 2.16, "H–N, forming": 1.02, "Si–O, forming": 1.93}, "barrier_eV": {"r²SCAN+rVV10": 0.45, "rev-vdW-DF2": 0.48, "optB88-vdW": 0.43, "HSE06-D3(BJ)": 0.54, "ωB97M-V": 0.38, "spread": "0.16 eV (36%)"}, "top_eV": {"r²SCAN+rVV10": -0.64, "rev-vdW-DF2": -0.59, "optB88-vdW": -0.87, "HSE06-D3(BJ)": -0.64, "ωB97M-V": -0.68, "spread": "0.28 eV (44%)"}, "reaction_energy_with_the_by_product_in_the_gas_eV": {"r²SCAN+rVV10": -0.99, "rev-vdW-DF2": -0.92, "optB88-vdW": -1.02, "HSE06-D3(BJ)": -1.01, "ωB97M-V": -1.0, "spread": "0.10 eV (10%)"}, "desorption_barrier_of_the_by_product_eV": {"r²SCAN+rVV10": 0.51, "rev-vdW-DF2": 0.47, "optB88-vdW": 0.66, "HSE06-D3(BJ)": 0.54, "ωB97M-V": 0.54, "spread": "0.19 eV (37%)"}, "vibrations": "calculated", "log10_prefactor_per_second_at_400_C": 12.1, "notes_on_the_results": {"doubts": ["An approximate top stands in for its transition state, so its rate is rough.", "Its top is a saddle that a separate search of ours found, and wasn't converged again here."]}}, "log10_rate_of_the_fastest_reaction_per_site_per_second": {"r²SCAN+rVV10": [3.3, 2.4, 1.7], "rev-vdW-DF2": [2.8, 2.0, 1.4], "optB88-vdW": [5.1, 4.1, 3.2], "HSE06-D3(BJ)": [3.3, 2.3, 1.7], "ωB97M-V": [3.7, 2.6, 2.0], "spread": [2.3, 2.1, 1.8]}}}, "inhibitor_layers": {"H-terminated Ge": {"form": "a layer of SiC₃H₉ from SiMe₃(NMe₂), held by Si–Ge bonds, in place of some of the face's H (SiMe₃(NMe₂) + H* → SiC₃H₉* + C₂H₇N)", "molecules_in_the_cell": 4, "molecules_per_nm2": 3.1, "height_Å": 4.2, "bonds_to_the_face": {"Si–Ge": {"for_each_molecule": 1.0, "mean_Å": 2.4}}, "share_of_the_face_hidden_from_above": 0.92, "widest_opening_from_above_Å": 1.2, "widest_opening_with_one_missing_Å": 4.1, "energy_of_adding_the_first_eV": {"r²SCAN+rVV10": -0.1, "rev-vdW-DF2": -0.12, "optB88-vdW": -0.19, "HSE06-D3(BJ)": -0.36, "ωB97M-V": -0.12, "spread": "0.26 eV (260%)"}, "notes_on_the_results": {"doubts": ["By r²SCAN+rVV10 this form wouldn't be taken up in 100 s at 100 Pa and then stay for a second, between 100 and 300 °C, so the layer may not form.", "At 200 °C, with the inhibitor at 100 Pa and what it gives off at 0.1 Pa, this layer's free energy is about 0.3 eV a cell above that of a layer of 2 molecules, by r²SCAN+rVV10 and a lone molecule's thermal terms. So it would fill only with more of the inhibitor, or less of that gas."]}}, "SiO₂": {"form": "a layer of SiC₃H₉ from SiMe₃(NMe₂), held by Si–O bonds, in place of some of the face's H (SiMe₃(NMe₂) + H* → SiC₃H₉* + C₂H₇N)", "molecules_in_the_cell": 4, "molecules_per_nm2": 2.8, "height_Å": 3.1, "bonds_to_the_face": {"Si–O": {"for_each_molecule": 1.0, "mean_Å": 1.67}}, "share_of_the_face_hidden_from_above": 0.79, "widest_opening_from_above_Å": 3.2, "widest_opening_with_one_missing_Å": 5.1, "face's_protons_left_in_the_cell": {"O–H": 2}, "energy_of_adding_the_first_eV": {"r²SCAN+rVV10": -1.06, "rev-vdW-DF2": -0.97, "optB88-vdW": -1.11, "HSE06-D3(BJ)": -1.12, "ωB97M-V": -1.06, "spread": "0.15 eV (14%)"}, "loss_by_heat": {"equation": "C₃H₉OSi* + H* → C₃H₁₀OSi", "doubts": ["Some of these results are doubtful; see the notes after them."], "top_eV": {"r²SCAN+rVV10": 1.49, "rev-vdW-DF2": 1.39, "optB88-vdW": 1.46, "HSE06-D3(BJ)": 1.59, "ωB97M-V": 1.52, "spread": "0.20 eV (13%)"}, "reaction_energy_with_the_by_product_in_the_gas_eV": {"r²SCAN+rVV10": 2.16, "rev-vdW-DF2": 1.95, "optB88-vdW": 2.21, "HSE06-D3(BJ)": 2.31, "ωB97M-V": 2.17, "spread": "0.36 eV (17%)"}, "vibrations": "calculated and estimated", "log10_rate_per_molecule_per_second": {"r²SCAN+rVV10": [-1.4, 2.0, 4.1], "rev-vdW-DF2": [-0.4, 2.7, 4.7], "optB88-vdW": [-1.5, 2.2, 4.3], "HSE06-D3(BJ)": [-2.5, 1.3, 3.5], "ωB97M-V": [-1.7, 1.8, 3.9], "spread": [2.1, 1.4, 1.2]}, "notes_on_the_results": {"doubts": ["Its top has no imaginary vibration among the atoms that were moved, so it's very flat, or needs more of the face to move.", "A path with a saddle 0.28 eV lower was passed over, for its poorer product or its other stages.", "The step C₃H₉OSi* + H* → C₃H₁₀OSi uses up a cell's 2 remaining acidic H, so by itself it can take at most 2 of its 4 molecules, and only thins the layer.", "The layer is crowded, in that its weakest molecule gains 0.4 eV less than a lone one in r²SCAN+rVV10. Any one molecule's loss can relieve that, so a fast loss may only thin the layer."]}}, "loss_by_H₂": {"equation": "C₃H₉Si* + H₂ → C₃H₁₀Si + H*", "doubts": ["Some of these results are doubtful; see the notes after them."], "top_eV": {"r²SCAN+rVV10": 2.46, "rev-vdW-DF2": 2.38, "optB88-vdW": 2.44, "HSE06-D3(BJ)": 2.45, "ωB97M-V": 2.59, "spread": "0.21 eV (9%)"}, "reaction_energy_with_the_by_product_in_the_gas_eV": {"rev-vdW-DF2": 1.13, "optB88-vdW": 1.4, "HSE06-D3(BJ)": 1.21, "ωB97M-V": 1.29}, "vibrations": "calculated", "log10_rate_per_molecule_per_second": {"rev-vdW-DF2": [-19.4, -14.2, -10.9], "optB88-vdW": [-20.0, -14.7, -11.3], "HSE06-D3(BJ)": [-14.7, -11.3], "ωB97M-V": [-21.4, -15.8, -12.2]}, "notes_on_the_results": {"doubts": ["The layer is crowded, in that its weakest molecule gains 0.4 eV less than a lone one in r²SCAN+rVV10. Any one molecule's loss can relieve that, so a fast loss may only thin the layer."]}}}}, "precursor_on_a_full_layer": {"H-terminated Ge": "It wasn't calculated, since this layer isn't shown to stay at any of these temperatures, by any of the methods.", "SiO₂": {"note": "These take the layer as given, though r²SCAN+rVV10 doesn't show it to stay at 400 or 550 °C.", "cell": "1.45 nm², with 149 atoms in the slab and its layer, 1×1 k-points and a cutoff of 540 eV", "not_searched": ["The clean face's reaction MoCl₅ → MoCl₄* + Cl* wasn't searched here."], "whole_molecule": {"held_by": "no bond or hydrogen bond, going by distances", "shortest_distances_Å": {"its Cl to an inhibitor's H": 2.87}, "height_of_its_Mo_above_the_undisturbed_layer's_highest_heavy_atom_Å": 1.3, "bader_charge_of_the_bound_molecule_e": -0.01, "binding_energy_eV": {"r²SCAN+rVV10": -0.56, "rev-vdW-DF2": -0.51, "optB88-vdW": -0.76, "HSE06-D3(BJ)": -0.73, "spread": "0.25 eV (45%)"}, "vibrations": "estimated", "desorption": {"log10_rate_constant_per_second": {"r²SCAN+rVV10": [12.5, "at once", "at once"], "rev-vdW-DF2": [13.0, "at once", "at once"], "optB88-vdW": [10.6, 12.0, 12.8], "HSE06-D3(BJ)": [10.9, 12.2, 12.9], "spread": [2.4, null, null]}}}, "fastest_reaction_by_r²SCAN+rVV10_at_400_C": {"equation": "O–[C₃H₉Si]* + MoCl₅ → O–MoCl₄* + [C₃H₉Si]Cl, where the inhibitor's group is in square brackets", "sort": "an attack across the Si–O bond that anchors the inhibitor", "lengths_at_its_top_Å": {"Si–O, parting": 2.84, "Si–Cl, forming": 3.61, "Mo–O, forming": 1.97}, "barrier_eV": {"r²SCAN+rVV10": 1.67, "rev-vdW-DF2": 1.73, "optB88-vdW": 1.61, "HSE06-D3(BJ)": 1.74, "spread": "0.13 eV (8%)"}, "top_eV": {"r²SCAN+rVV10": 1.11, "rev-vdW-DF2": 1.22, "optB88-vdW": 0.86, "HSE06-D3(BJ)": 1.01, "spread": "0.36 eV (32%)"}, "reaction_energy_with_the_by_product_in_the_gas_eV": {"r²SCAN+rVV10": 0.11, "rev-vdW-DF2": 0.23, "optB88-vdW": 0.24, "HSE06-D3(BJ)": 0.0, "spread": "0.24 eV (218%)"}, "desorption_barrier_of_the_by_product_eV": {"r²SCAN+rVV10": 0.28, "rev-vdW-DF2": 0.19, "optB88-vdW": 0.57, "HSE06-D3(BJ)": 0.31, "spread": "0.38 eV (136%)"}, "vibrations": "estimated", "log10_prefactor_per_second_at_400_C": 12.2}, "log10_rate_of_the_fastest_reaction_per_site_per_second": {"r²SCAN+rVV10": [-12.0, -9.5, -7.8], "rev-vdW-DF2": [-13.1, -10.3, -8.5], "optB88-vdW": [-9.6, -7.6, -6.3], "HSE06-D3(BJ)": [-11.1, -8.7, -7.2], "spread": [3.5, 2.7, 2.2]}, "other_reactions": [{"equation": "O–H* + MoCl₅ → O–MoCl₄* + HCl", "doubts": ["Some of these results are doubtful; see the notes after them."], "r²SCAN+rVV10": {"top_eV": 1.68, "reaction_energy_with_the_by_product_in_the_gas_eV": 0.57}, "notes_on_the_results": {"doubts": ["Its saddle wasn't followed down to the reactants and the products."]}}]}}, "precursor_on_a_layer_with_one_molecule_missing": {"H-terminated Ge": "It wasn't calculated, since this layer isn't shown to stay at any of these temperatures, by any of the methods.", "SiO₂": {"note": "These take the layer as given, though r²SCAN+rVV10 doesn't show it to stay at 400 or 550 °C.", "cell": "1.45 nm², with 137 atoms in the slab and its layer, 1×1 k-points and a cutoff of 540 eV", "not_searched": ["The clean face's reaction MoCl₅ → MoCl₄* + Cl* wasn't searched here."], "whole_molecule": {"held_by": "no bond or hydrogen bond, going by distances", "shortest_distances_Å": {"its Cl to the face's Si": 3.53}, "height_of_its_Mo_above_the_undisturbed_layer's_highest_heavy_atom_Å": 0.4, "bader_charge_of_the_bound_molecule_e": 0.0, "binding_energy_eV": {"r²SCAN+rVV10": -0.66, "rev-vdW-DF2": -0.58, "optB88-vdW": -0.86, "HSE06-D3(BJ)": -0.81, "spread": "0.28 eV (42%)"}, "vibrations": "estimated", "desorption": {"log10_prefactor_per_second_at_400_C": 16.5, "log10_rate_constant_per_second": {"r²SCAN+rVV10": [11.6, 12.7, "at once"], "rev-vdW-DF2": [12.4, "at once", "at once"], "optB88-vdW": [9.6, 11.2, 12.2], "HSE06-D3(BJ)": [10.1, 11.6, 12.5], "spread": [2.8, null, null]}}}, "fastest_reaction_by_r²SCAN+rVV10_at_400_C": {"equation": "O–H* + MoCl₅ → O–MoCl₄* + HCl", "sort": "exchange of its Cl with the face's O–H", "lengths_at_its_top_Å": {"O–H, parting": 1.31, "H–Cl, forming": 1.47, "Mo–O, forming": 1.99}, "barrier_eV": {"r²SCAN+rVV10": 0.84, "rev-vdW-DF2": 0.98, "optB88-vdW": 0.98, "HSE06-D3(BJ)": 1.0, "spread": "0.16 eV (19%)"}, "top_eV": {"r²SCAN+rVV10": 0.18, "rev-vdW-DF2": 0.41, "optB88-vdW": 0.12, "HSE06-D3(BJ)": 0.19, "spread": "0.29 eV (161%)"}, "reaction_energy_with_the_by_product_in_the_gas_eV": {"r²SCAN+rVV10": 0.12, "rev-vdW-DF2": 0.32, "optB88-vdW": 0.11, "HSE06-D3(BJ)": 0.03, "spread": "0.29 eV (242%)"}, "vibrations": "calculated and from the clean face and estimated", "log10_prefactor_per_second_at_400_C": 12.1, "notes_on_the_results": {"doubts": ["In DFT its products didn't keep the equation's bonds while they lay together on the surface, so only their energy apart is given."]}}, "log10_rate_of_the_fastest_reaction_per_site_per_second": {"r²SCAN+rVV10": [-2.1, -1.8, -1.5], "rev-vdW-DF2": [-4.3, -3.5, -3.0], "optB88-vdW": [-1.5, -1.3, -1.2], "HSE06-D3(BJ)": [-2.2, -1.9, -1.6], "spread": [2.8, 2.2, 1.8]}, "other_reactions": [{"equation": "O–[C₃H₉Si]* + MoCl₅ → O–MoCl₄* + [C₃H₉Si]Cl, where the inhibitor's group is in square brackets", "doubts": ["Some of these results are doubtful; see the notes after them."], "r²SCAN+rVV10": {"top_eV": 1.19, "reaction_energy_with_the_by_product_in_the_gas_eV": -0.05}, "notes_on_the_results": {"doubts": ["Its saddle wasn't followed down to the reactants and the products."]}}]}}, "comparison": {"about": "These are calculated steps on ideal slabs, and no forecast of whether or where a film grows, even where the methods agree. A rule that we built on such steps called 22 of 50 published cases of selective deposition rightly (44%), where always saying “no selectivity” gets 25. What follows comes from the same states as the rates above. The precursor's uptake is how often an empty site gains it for at least a second. Where the bound molecule stays that long, every collision is assumed to count, less any that a calculated saddle before that state turns back. Otherwise it's the collisions times the chance of its likeliest reaction that leaves its central atom there. It has a range where a product can fall back or carry that atom off, or where the whole molecule, if it ignored its neighbours, would fill most sites but leaves within a second, as the further step that uses that state up takes a second or no time. Where r²SCAN+rVV10 has a by-product leave within that second, its calculated exit is the further step, and gives no range. By our own criterion the inhibitor stays where a lone molecule takes the layer's form within 100 s at 100 Pa, and then can't return to the gas within a second. A form that loses an H to a metal, or an acidic one to a bare metallic nitride's N or a metal's adsorbed O (whose hop to the metal is assumed), stays instead unless it's over 0.2 eV uphill in free energy, with that H adsorbed or gone as H₂ at 0.1 Pa, and always where we lack the H's energy. The layer is then taken to be complete, unless heat removes one of its molecules, or takes one over the top of a scission on a metal (other than a β hydrogen's), within a second, which may only thin it, and the precursor then has no rate. Nor has it where a form that wouldn't last crosses such a top, or loses one of two fragments other than H, sooner than it returns to the gas. Otherwise, where no form stays the surface is taken to be clean, though a few molecules may still break there, and where only another form does, whose layer wasn't calculated, the precursor has no rate. A layer is full by our own cut-off on what a further molecule gains, and a missing molecule's site is as it was before the inhibitor came. Further bonds, cross-links and reactions of a molecule's leftover ligands are left out, and only a few sorts of loss were searched. A form that has given off a by-product is assumed not to return, though on a hydroxylated oxide it might, by taking a neighbouring OH's proton.", "the_inhibitor's_fate": {"H-terminated Ge": {"r²SCAN+rVV10": ["reacts too slowly to stay", "reacts too slowly to stay", "reacts too slowly to stay"], "rev-vdW-DF2": ["reacts too slowly to stay", "reacts too slowly to stay", "reacts too slowly to stay"], "optB88-vdW": ["reacts too slowly to stay", "reacts too slowly to stay", "reacts too slowly to stay"], "HSE06-D3(BJ)": ["reacts too slowly to stay", "reacts too slowly to stay", "reacts too slowly to stay"], "ωB97M-V": ["reacts too slowly to stay", "reacts too slowly to stay", "reacts too slowly to stay"]}, "SiO₂": {"r²SCAN+rVV10": ["stays", "is thinned by heat", "is thinned by heat"], "rev-vdW-DF2": ["stays", "is thinned by heat", "is thinned by heat"], "optB88-vdW": ["stays", "is thinned by heat", "is thinned by heat"], "HSE06-D3(BJ)": ["stays", "is thinned by heat", "is thinned by heat"], "ωB97M-V": ["stays", "is thinned by heat", "is thinned by heat"]}}, "log10_of_the_precursor's_uptake_on_H-terminated Ge_over_that_on_SiO₂": {"without the inhibitor": {"r²SCAN+rVV10": [0.1, 0.3, 0.5], "rev-vdW-DF2": [0.9, 1.0, 1.0], "optB88-vdW": [0.0, 0.0, 0.1], "HSE06-D3(BJ)": [0.3, 1.0, 1.3], "spread": [0.9, 1.0, 1.2]}}, "at_400_C": {"the inhibitor": "By r²SCAN+rVV10, on H-terminated Ge the inhibitor reacts too slowly to stay, and on SiO₂ it is thinned by heat. On SiO₂ the inhibitor's own barrier is rough, as its top is no saddle. On SiO₂ heat removes a better-held molecule of the layer in very roughly 10^-2 s (C₃H₉OSi* + H* → C₃H₁₀OSi, +2.2 eV), but that uses up the acidic H, and so only thins it. What that leaves can differ from the calculated gap.", "without the inhibitor": "By r²SCAN+rVV10, on H-terminated Ge the precursor is taken up by reacting (Ge–H* + MoCl₅ → Ge–MoCl₄* + HCl), at about 10^3 s⁻¹. On H-terminated Ge every H is taken to stay, but some may leave as H₂ at this temperature, and the uptake at the freed atoms, which is left out, could be far faster and so overturn any lead of the other face's. On H-terminated Ge the precursor also reacts and leaves again (Ge–H* + MoCl₅ → Ge–Cl* + MoHCl₄), at about 10^1 s⁻¹, which doesn't deposit its central atom but changes the face. On SiO₂ the precursor is taken up by reacting (O–H* + MoCl₅ → O–MoCl₄* + HCl), at about 10^2 s⁻¹. On SiO₂ that reaction may have an easier way than the one that is given, so the rate may be too low. Its calculated uptake is within tenfold on the two by r²SCAN+rVV10 and optB88-vdW, but at least tenfold faster on H-terminated Ge by rev-vdW-DF2 and HSE06-D3(BJ). It's over 1 s⁻¹ on both by all 4 methods."}}}